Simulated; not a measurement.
{"formula": "Sc2TeS2", "space_group": "Immm", "property": "thermal expansion", "method": {"name": "the quasi-harmonic approximation to first order (Grüneisen's relation), by finite displacements in r²SCAN+rVV10", "program": "The DFT code for the forces and stresses, with our own scripts for the phonons and their sums", "known_error": "In our test of r²SCAN on 31 insulators without moments, mostly simple and all bonded in three dimensions, the mean coefficient near 300 K was typically 9% from the measured one, and nine in ten were within 20%, while the seven whose axes were compared, all uniaxial, were typically 1 × 10⁻⁶/K off along an axis and 4 at worst, which a crystal that expands more may exceed."}, "notes": ["The phonons are frozen waves at 2 special wavevectors, in supercells of up to 20 atoms, with the crystal pulled and pushed by up to 0.8%.", "The modes and the stiffness are kept as at 0 K, so above 300 K a real crystal's coefficient usually rises further than these do.", "The full quasi-harmonic approximation, which lets the crystal soften as it swells and here, as a simplification, takes each frequency as a straight line in the strain, tends to overshoot in insulators.", "The listed modes are at the volume of 0 K, and their Grüneisen parameters are for pressure from all sides. A single mode's is less sure than a group's, above all at a low frequency.", "Left out are defects, melting and other changes of phase, and any anharmonicity beyond the modes' shift with strain.", "A mean coefficient is over the directions, and at one temperature unless a range is named. The bulk moduli are Reuss's bound. Those at 0 and 300 K are the static lattice's at those temperatures' volumes, so they have only the softening that comes from swelling. The modes are grouped by frequency, and their Grüneisen parameters are weighted by heat capacity. Those, the thermal pressures and any compliances are at the volume of 0 K with zero-point motion, and the mean coefficient is the thermal pressure over three times the modulus there.", "Wavevectors q are in the reciprocal axes of the conventional cell.", "The values leave out spin–orbit coupling.", "The remaining notes are on the crystal's structure and ground state.", "Without spin–orbit coupling, a narrow gap in r²SCAN+rVV10 of a compound of Sb, Te, Hg or Tl can be too wide as well as too narrow."], "structure": {"cell": {"a": 3.9, "b": 5.079, "c": 12.531}, "sites": [["Sc", "4i", 0, 0, 0.1707], ["Te", "2b", 0, 0.5, 0.5], ["S", "4j", 0.5, 0, 0.3044]], "relaxed_in": "r²SCAN+rVV10", "starting_structure": "a calculated one, made by putting other elements into a structure from the Materials Project or the Crystallography Open Database and relaxing it with the learned potential PET-OMat"}, "values": {"mean_linear_expansion_at_300_K_1e-6_per_K": 8.7, "expansion_by_axis_at_300_K_1e-6_per_K": {"a": 7.5, "b": 5.2, "c": 13.5}, "thermal_pressure_by_axis_at_300_K_MPa_per_K": {"a": 1.4, "b": 1.4, "c": 1.4}, "compliances_at_0_K_per_TPa": {"S11": 10.7, "S22": 7.02, "S33": 15.7, "S12": -1.33, "S13": -3.84, "S23": -2.25}, "mean_linear_expansion_by_temperature_1e-6_per_K": {"100 K": 4.5, "200 K": 7.7, "300 K": 8.7, "400 K": 9.1, "500 K": 9.3, "700 K": 9.5, "1000 K": 9.6, "1300 K": 9.6}, "mean_linear_expansion_from_300_to_1000_K_1e-6_per_K": 9.4, "fully_quasi_harmonic_expansion_at_300_K_1e-6_per_K": 9.0, "mean_gruneisen_parameter_at_300_K": 0.92, "mean_frequency_by_third_of_the_modes_cm-1": {"lowest": 93, "middle": 192, "highest": 301}, "gruneisen_parameter_by_third_of_the_modes": {"lowest": 0.6, "middle": 1.2, "highest": 1.0}, "part_of_mean_expansion_by_third_of_the_modes_1e-6_per_K": {"lowest": 1.9, "middle": 3.9, "highest": 2.9}, "thermal_pressure_at_300_K_MPa_per_K": 1.4, "zero_point_swelling_percent_of_volume": 0.47, "volume_at_300_K_Å3_per_atom": 25.06, "density_at_300_K_g_per_cm3": 3.73, "static_bulk_modulus_GPa": 54, "bulk_modulus_at_0_K_GPa": 54, "bulk_modulus_at_300_K_GPa": 53, "heat_capacity_at_constant_pressure_at_300_K_J_per_K_mol_atoms": 23.0, "specific_heat_at_300_K_J_per_g_K": 0.409, "calculated_wavevectors": [{"at": "q = (0, 1/4, 1/4)", "percent_of_zone": 50.0, "modes_as_cm-1_and_gruneisen_parameter": [[30, -1.4], [50, 0.6], [50, 0.6], [133, 1.9], [139, 1.6], [149, 1.8], [173, 1.03], [178, 1.18], [204, 1.44], [240, 0.9], [249, 0.7], [266, 0.91], [296, 0.81], [335, 1.14], [389, 1.1]]}, {"at": "q = (1/2, 1/4, 1/4)", "percent_of_zone": 50.0, "modes_as_cm-1_and_gruneisen_parameter": [[28, -1.6], [90, -0.1], [116, 0.8], [142, 1.7], [154, 1.8], [165, 1.4], [177, 1.88], [193, 0.73], [198, 0.61], [241, 1.12], [247, 1.09], [270, 1.05], [286, 0.91], [334, 1.23], [336, 1.19]]}]}, "ground_state": {"method": "r²SCAN+rVV10", "program": "dft", "energy_above_hull_meV_per_atom": 25, "magnetic_order": "none"}, "notes_on_the_results": {"notes": ["As a check, a set that samples the zone more coarsely (2 special wavevectors, in supercells of up to 10 atoms) gives a mean coefficient of 9.3 × 10⁻⁶/K and a mean Grüneisen parameter of 0.98, both at 300 K. Along an axis the two sets' coefficients differ by up to 1.9 × 10⁻⁶/K. Both sets were chosen by the learned potential PET-OMAD, which gives 13.6 × 10⁻⁶/K for the mean coefficient at 300 K, on a structure that the potential relaxed and DFT didn't.", "In the coarser set of wavevectors, the Grüneisen parameters of the groups of modes differ by up to 0.11, and their mean frequencies by up to 9%.", "Modes with a negative Grüneisen parameter cancel 11% of what the rest adds to the mean coefficient. In the coarser set that share is 3%.", "In DFT the crystal has no imaginary mode at the wavevectors that were calculated for these numbers, near the volume that zero-point motion gives it. It is stable throughout the zone in the learned potential PET-OMAD, on a structure that the potential relaxed and DFT didn't. But in the learned potentials PET-MAD and PET-OMat, which relax the structure in place of DFT, the crystal has imaginary modes of 17i and 14i cm⁻¹ at rest or under a slight strain. None of the distortions that DFT tried, which a separate search in learned potentials chose and which were frozen in with nothing relaxed, lowers its energy by as much as 0.3 meV per atom. If it has a very soft mode after all, so few wavevectors miss what that adds.", "A separate calculation of its harmonic spectrum, by frozen waves, found no imaginary mode at its own wavevectors."]}, "run_times": {"this_property": ["The learned potential PET-OMAD, relaxation, and quasi-harmonic phonons in supercells (5-atom unit cell): 2.1 min on 4 vCPUs (AMD EPYC).", "The learned potential PET-MAD, relaxation, and quasi-harmonic phonons in supercells (5-atom unit cell): 2.6 min on 4 vCPUs (AMD EPYC).", "The learned potential PET-OMat, relaxation, and quasi-harmonic phonons in supercells (5-atom unit cell): 2.0 min on 4 vCPUs (AMD EPYC).", "The learned potential PET-MAD, search for soft phonons and shears in small supercells, with nothing relaxed (5-atom unit cell, 25 irreducible q-points): 68 s on 4 vCPUs (AMD EPYC).", "The learned potential PET-OMat, search for soft phonons and shears in small supercells, with nothing relaxed (5-atom unit cell, 25 irreducible q-points): 49 s on 4 vCPUs (AMD EPYC).", "r²SCAN+rVV10 single point, 60 runs: from 4 s (10 atoms, 192 k-points) to 23 s (10 atoms, 96 k-points) on 16 vCPUs, summing to 9.7 min.", "r²SCAN+rVV10 single point, 22 runs (5 atoms): from 5 s to 14 s (both of those: 200 k-points) on 4 vCPUs, summing to 3.2 min.", "r²SCAN+rVV10 single point, 78 runs (20 atoms): from 74 s (56 k-points) to 6.5 min (60 k-points) on 4 vCPUs (Intel Xeon), summing to 5.1 h.", "Together these used 24 vCPU-hours."]}}